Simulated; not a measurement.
{"formula": "In3S4", "space_group": "Fd-3m", "property": "plasma frequency and Fermi velocity", "method": {"name": "r²SCAN", "program": "The DFT code and BoltzTraP2 26.3.1", "known_error": "In our tests on 28 metals, its plasma frequencies missed the measured ones by 13% in the median and were mostly too high, most of all in the magnets Fe and FeSn, at 1.7 and 2.6 times the measured."}, "notes": ["BoltzTraP2 interpolated the bands from 35 irreducible k-points. The sums over the Fermi surface are at 300 K, without spin–orbit coupling. The plasma frequency is Drude's, unscreened. All electrons are taken to have one mean free path λ, which isn't calculated. Correlations that make electrons heavier are left out.", "The remaining notes are on the crystal's structure and ground state.", "A real form can lie above another if it is made at high pressure or temperature. DFT can also misrank two forms, as r²SCAN puts rutile above anatase, and hcp Co above bcc."], "caution": "The crystal's structure or ground state is in some doubt; see the notes after the results.", "values": {"plasma_frequency_eV": 3.55, "rms_fermi_velocity_1e5_m_per_s": 6.04, "resistivity_times_mean_free_path_1e-16_ohm_m2": 23.8}, "structure": {"origin_choice": 2, "cell": {"a": 11.048}, "sites": [["In", "8a", 0.125, 0.125, 0.125], ["In", "16d", 0.5, 0.5, 0.5], ["S", "32e", 0.2584, 0.2584, 0.2584]], "relaxed_in": "r²SCAN", "starting_structure": "a calculated one from the Materials Project"}, "ground_state": {"method": "r²SCAN", "program": "dft", "energy_above_hull_meV_per_atom": 74, "magnetic_order": "none"}, "notes_on_the_results": {"notes": ["The remaining notes are on the crystal's structure and ground state.", "Another structure of this formula, one from Alexandria in space group R-3m, lies 17 meV per atom below the crystal."]}, "run_times": {"this_property": ["r²SCAN single point with band energies, 2 runs (14 atoms, 5×5×5 k-mesh): 21 s (bands at 16 k-points) and 21 s (bands at 35 k-points) on 4 vCPUs (Intel Xeon).", "r²SCAN single point with band energies (14 atoms, 5×5×5 k-mesh, bands at 320 k-points): 20 s on 16 vCPUs (AMD EPYC).", "BoltzTraP2, band interpolation and Boltzmann transport, 2 runs (14 atoms, 5 bands): 3 s (16 irreducible k-points) and 3 s (35 irreducible k-points) on 4 vCPUs (AMD EPYC).", "Together these used 8.5 vCPU-minutes."]}}